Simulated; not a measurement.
{"formula": "Tl12PoS5", "space_group": "C2/m", "property": "relaxed structure and formation energy", "method": {"name": "r²SCAN+rVV10", "program": "our DFT code", "known_error": "On layered crystals in our tests, it missed measured formation enthalpies by 0.08 eV per atom and volumes by 1.9% on average."}, "notes": ["A learned potential took the relaxation's first steps, and DFT finished it. No distortion of lower symmetry was looked for, except any that an order of spins or orbitals brings, so the crystal may be unstable against one.", "The values with spin–orbit coupling rest on a further run, with no atom moved. All the others leave it out. In our tests on six compounds, our DFT code and VASP differed by 0.01 eV per atom on average in the coupling's effect on the formation energy.", "The hull is built from a list of measured and predicted phases of these elements, in the same method. Most of those were relaxed by a learned potential and then loosely by DFT, which in a few left the potential's cell as it was.", "Without spin–orbit coupling, which lowers free atoms of Tl, Pb, Bi and Po, the cohesive energy is too high.", "The density takes Po's mass number as 209.", "The states at the Fermi level are averaged over about 0.1 eV.", "A label such as Tl1 counts that element's sites, in the structure's order.", "Our list of phases has no other structure of this formula, so none was compared.", "Nearly all the compounds of Po from which the hull is built are copies of like elements' compounds, so a missing competing phase is likelier than usual.", "Polonium has no stable isotope, so this crystal is radioactive."], "values": {"formation_energy_eV_per_atom": -0.359, "energy_above_hull_meV_per_atom": 34, "cohesive_energy_eV_per_atom": 2.92, "band_gap_eV": 0.0, "states_at_fermi_level_per_eV_per_atom": 0.04, "unenhanced_sommerfeld_coefficient_mJ_per_K2_per_mol_of_atoms": 0.11, "density_g_per_cm3": 8.34, "volume_Å3_per_atom": 31.21, "magnetic_order": "none", "formation_energy_with_spin_orbit_eV_per_atom": -0.287, "band_gap_with_spin_orbit_eV": 0.0, "states_at_fermi_level_with_spin_orbit_per_eV_per_atom": 0.06, "dimensions_of_bonding": 2, "is_polar": false, "nearest_neighbours_Å": {"Tl–S": 2.9, "Tl–Po": 3.23}, "neighbours": {"Tl1 and Tl3": "3 S at 2.91 to 2.95 Å and 3 Tl at 3.59 to 3.79 Å", "Tl2 and Tl4": "2 S at 2.90 to 2.91 Å (92 to 93° apart), 1 Po at 3.23 Å and 3 Tl at 3.59 to 3.79 Å", "Po": "6 Tl at 3.23 Å [octahedron]", "S1, S2 and S3": "6 Tl at 2.90 to 2.95 Å [STl₆ octahedron, angles 86 to 100°]"}, "lowest_mixture_of_other_formulas": [{"formula": "Tl2S", "space_group": "P3", "share_of_atoms": 0.75, "formation_energy_eV_per_atom": -0.418, "structure_is_from": "the Materials Project"}, {"formula": "Tl6Po2S", "space_group": "P2_1/c", "share_of_atoms": 0.25, "formation_energy_eV_per_atom": -0.318, "structure_is_by_analogy": true}], "energy_above_that_mixture_meV_per_atom": 34}, "structure": {"cell": {"a": 7.271, "b": 12.611, "c": 12.489, "beta": 101.13}, "sites": [["Tl", "4i", 0.1215, 0, 0.3617], ["Tl", "4i", 0.3227, 0, 0.8551], ["Tl", "8j", 0.1227, 0.333, 0.3692], ["Tl", "8j", 0.233, 0.1856, 0.1443], ["Po", "2a", 0, 0, 0], ["S", "2d", 0, 0.5, 0.5], ["S", "4g", 0, 0.3342, 0], ["S", "4h", 0, 0.1628, 0.5]], "relaxed_in": "r²SCAN+rVV10", "before_relaxation": {"source": "a guess, made by putting other elements into another crystal's structure, with its cell estimated from like compounds, by learned potentials and a fit to DFT's volumes", "space_group": "C2/m", "cell": {"a": 7.398, "b": 12.82, "c": 12.694, "beta": 101.12}, "sites": [["Tl", "4i", 0.1231, 0, 0.3662], ["Tl", "4i", 0.3214, 0, 0.8585], ["Tl", "8j", 0.1236, 0.333, 0.3708], ["Tl", "8j", 0.2307, 0.184, 0.1416], ["Po", "2a", 0, 0, 0], ["S", "2d", 0, 0.5, 0.5], ["S", "4g", 0, 0.3334, 0], ["S", "4h", 0, 0.1642, 0.5]]}}, "notes_on_the_results": {"notes": ["Through their 3 S, Tl1 and Tl3 each share edges with 3 Tl, and corners with 9 Tl (Tl–S–Tl 91 to 180°). Through their 2 S, Tl2 and Tl4 each share an edge with 1 Tl, and corners with 8 Tl (Tl–S–Tl 87 to 171°). That count leaves out Po.", "The strongest bonds, judged by their lengths, form layers, and the shortest contact between those is Tl–Tl at 3.59 Å.", "The formation energy is relative to hcp Tl, simple cubic Po and orthorhombic S₈.", "The relaxed crystal is itself among the listed phases, one built by analogy with a form of Tl₁₂TeS₅.", "No moments survive from a start with parallel spins.", "It has no gap, as the valence and conduction bands overlap, by at least 0.35 eV.", "With spin–orbit coupling it has no gap, as the valence and conduction bands overlap by at least 0.45 eV. Without it there is none, as they overlap by at least 0.35 eV. The two overlaps come from different k-points, so a change in them needn't all be the coupling's."]}, "run_times": {"relaxation_and_ground_state": ["The learned potential PET-MAD, first guess at the structure, which DFT may not use (18 atoms): 11 s on 4 vCPUs (AMD EPYC).", "Our DFT code, r²SCAN+rVV10 single point, 3 runs (18 atoms): from 15 s (75 k-points, light settings) to 46 s (75 k-points, spin-polarised, light settings) on 16 vCPUs (Intel Xeon), summing to 97 s.", "Our DFT code, r²SCAN+rVV10 relaxation, 3 runs (18 atoms): from 2.0 min (196 k-points, 3 steps) to 3.0 min (75 k-points, 6 steps) on 16 vCPUs, summing to 7.1 min.", "Our DFT code, r²SCAN+rVV10 single point with band energies, 3 runs (18 atoms, 96 k-points): from 20 s (bands at 45 k-points) to 84 s (bands at 151 k-points) on 16 vCPUs, summing to 2.2 min.", "Our DFT code, r²SCAN+rVV10 single point with density of states (18 atoms, 45 k-points, 360-point k-mesh for the density of states): 46 s on 16 vCPUs (Intel Xeon).", "Our DFT code, r²SCAN+rVV10+SOC single point with density of states (18 atoms, 45 k-points, 360-point k-mesh for the density of states): 16 min on 16 vCPUs (Intel Xeon).", "Our DFT code, r²SCAN+rVV10+SOC single point with band energies (18 atoms, 45 k-points, bands at 11 k-points): 3.1 min on 16 vCPUs (Intel Xeon).", "Together these used 8.3 vCPU-hours."]}}